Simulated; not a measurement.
{"formula": "Sr3WO6", "space_group": "C2/m", "property": "lattice thermal conductivity", "of": {"temperature_K": 300}, "method": {"name": "harmonic phonons by finite displacements in r²SCAN", "program": "Our DFT code for the forces and phonopy 4.13 for the interpolation, with our own scripts for the force constants and sums", "known_error": "In our tests of r²SCAN, 11 of 136 crystals with a measured structure had an imaginary mode, and in 7 crystals whose lowest mode was at 20i to 73i cm⁻¹, VASP's lay within 9 cm⁻¹ of it."}, "notes": ["Wavevectors q are in the reciprocal axes of the conventional cell.", "The values leave out spin–orbit coupling.", "The remaining notes are on the crystal's structure and ground state.", "In a wide-gap oxide of Ti, V, Nb, Ta, Mo or W, the gap in r²SCAN is typically 0 to 15% below the measured edge of absorption, by our tests."], "caution": "Some of these results are doubtful; see the notes after them.", "values": {"conductivity_W_per_m_K": null}, "structure": {"cell": {"a": 10.099, "b": 5.902, "c": 5.984, "beta": 123.55}, "sites": [["Sr", "2a", 0, 0, 0], ["Sr", "4i", 0.2445, 0, 0.7233], ["W", "2d", 0, 0.5, 0.5], ["O", "4i", 0.2878, 0, 0.1789], ["O", "8j", 0.0637, 0.2712, 0.3479]], "relaxed_in": "r²SCAN", "starting_structure": "a calculated one from the Alexandria database"}, "ground_state": {"method": "r²SCAN", "program": "our DFT code", "energy_above_hull_meV_per_atom": 25, "magnetic_order": "none"}, "notes_on_the_results": {"notes": ["No conductivity was calculated, since the Boltzmann equation needs every phonon to be real.", "There are imaginary modes at 4 of the 6 wavevectors that were calculated. The lowest calculated mode is 82i cm⁻¹ at the zone-boundary point q = (1, 0, 0). It has 53% of its kinetic energy on Sr and 47% on O, and moves the atoms mostly along b. O moves furthest. So the crystal would distort at 0 K, unless zero-point motion prevents it. Heat can make such a structure stable, which harmonic phonons can't show.", "The remaining notes are on the crystal's structure and ground state.", "The crystal lies 25 meV per atom above another structure of this formula, one from the Materials Project in space group P1."]}, "run_times": {"this_property": ["Our DFT code, r²SCAN single point, 23 runs (10 atoms, 128 k-points): 16 to 27 s each on 4 vCPUs (AMD EPYC), summing to 8.4 min.", "Our DFT code, r²SCAN single point, 64 runs (20 atoms, 64 k-points): 10 to 18 s each on 16 vCPUs, summing to 14 min.", "Our DFT code, r²SCAN DFPT permittivity and Born charges with their ground state (10 atoms, 4×4×4 k-mesh, further k-points of its own for the field's response): 10 s on 16 vCPUs (AMD EPYC).", "phonopy, phonon spectrum and thermal properties from given force constants (10 atoms): 3 s on 4 vCPUs (Intel Xeon).", "phonopy, phonon density of states from given force constants (10 atoms): 3 s on 4 vCPUs (Intel Xeon).", "Together these used 4.4 vCPU-hours."]}}